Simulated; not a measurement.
{"formula": "ZnUO4", "space_group": "Cmmm", "property": "relaxed structure and formation energy", "method": {"name": "r²SCAN", "program": "dft", "known_error": "On compounds of Pa to Cm in our tests, with or without rVV10, it missed over 50 measured formation enthalpies by 0.07 to 0.08 eV per atom and 147 volumes by 2.2% on average. Its competing phases and elements may have used any of our builds. Put on one zero, their energies agreed within 0.13 meV per atom in nine of ten, but about one magnetic run in fifty ended in another state."}, "notes": ["A learned potential took the relaxation's first steps, and DFT finished it. No distortion of lower symmetry was looked for, except any that an order of spins or orbitals brings, so the crystal may be unstable against one.", "The values with spin–orbit coupling rest on a further run, with no atom moved. All the others leave it out. With Pa to Cm we haven't tested the coupling's effect on the formation energy against measurement, and it can differ much between functionals and between programs.", "The hull is built from a list of measured and predicted phases of these elements, in the same method. Most of those were relaxed by a learned potential and then loosely by DFT, which in a few left the potential's cell as it was.", "In our tests the cohesive energies of Th to Cm missed by up to 1 eV per atom.", "A label such as O1 counts that element's sites, in the structure's order.", "The formation energy is relative to hcp Zn, α-U and O₂ molecules.", "Uranium has no stable isotope, so this crystal is radioactive.", "Where empty 5f levels set the gap, that in r²SCAN can be far narrower than a hybrid functional's, and we haven't tested it against measurement.", "With spin–orbit coupling a gap in r²SCAN is usually too narrow, so it needn't be nearer the real one than the gap without."], "values": {"formation_energy_eV_per_atom": -2.709, "energy_above_hull_meV_per_atom": 0, "cohesive_energy_eV_per_atom": 5.76, "band_gap_eV": 2.03, "gap_is_direct": false, "least_direct_gap_eV": 2.13, "density_g_per_cm3": 8.13, "volume_Å3_per_atom": 12.51, "magnetic_order": "none", "formation_energy_with_spin_orbit_eV_per_atom": -2.746, "band_gap_with_spin_orbit_eV": 1.77, "least_direct_gap_with_spin_orbit_eV": 1.81, "dimensions_of_bonding": 3, "is_polar": false, "nearest_neighbours_Å": {"U–O": 1.93, "Zn–O": 1.96}, "neighbours": {"Zn": "6 O (2 at 1.96 and 4 at 2.23 Å, the nearest two 180° apart) [ZnO₆ octahedron, uneven bonds, angles 75 to 105°]", "U": "6 O (2 at 1.93 and 4 at 2.18 Å, the nearest two 180° apart) [UO₆ octahedron, uneven bonds, angles 72 to 108°]", "O1": "1 U at 1.93 Å and 2 Zn at 2.23 Å", "O2": "1 Zn at 1.96 Å and 2 U at 2.18 Å"}, "shortest_distances_of_other_pairs_Å": {"Zn–Zn": 3.53, "U–U": 3.53, "Zn–U": 3.68}, "lowest_mixture_of_other_formulas": [{"formula": "UO3", "space_group": "I4/mmm", "share_of_atoms": 0.667, "formation_energy_eV_per_atom": -3.24, "structure_is_from": "our own calculations"}, {"formula": "ZnO", "space_group": "P6_3mc", "share_of_atoms": 0.333, "formation_energy_eV_per_atom": -1.636, "structure_is_from": "the Materials Project"}], "energy_above_that_mixture_meV_per_atom": -4}, "structure": {"cell": {"a": 6.578, "b": 6.469, "c": 3.528}, "sites": [["Zn", "2a", 0, 0, 0], ["U", "2c", 0.5, 0, 0.5], ["O", "4h", 0.2062, 0, 0.5], ["O", "4i", 0, 0.3026, 0]], "relaxed_in": "r²SCAN", "before_relaxation": {"source": "a guess, made by putting other elements into another crystal's structure, and relaxing or resizing it with learned potentials", "space_group": "Cmmm", "cell": {"a": 6.581, "b": 6.605, "c": 3.462}, "sites": [["Zn", "2a", 0, 0, 0], ["U", "2c", 0.5, 0, 0.5], ["O", "4h", 0.2033, 0, 0.5], ["O", "4i", 0, 0.3053, 0]]}}, "notes_on_the_results": {"notes": ["Through its 6 O, Zn shares edges with 2 Zn, and corners with 8 U. Through its 6 O, U shares edges with 2 U, and corners with 8 Zn.", "Another structure of this formula, one built by analogy in space group Imma, lies 1 meV per atom below the crystal, which counts as a tie, and has nearly the same volume.", "The relaxed crystal is itself among the listed phases, one built by analogy with a form of MgUO₄.", "No moments survive from a start with parallel spins.", "The band gap is indirect, from a point near k = (0, 0.47, 0) to the zone-boundary point k = (1, 0, 0). The least direct gap lies at the zone-boundary point k = (1, 0, 0). Here k is in the reciprocal axes of the conventional cell."]}, "run_times": {"relaxation_and_ground_state": ["The learned potential PET-OMat, first guess at the structure, which DFT may not use (6 atoms): 12 s on 4 vCPUs (Intel Xeon).", "r²SCAN single point, 3 runs (6 atoms): from 3 s (72 k-points) to 9 s (128 k-points, spin-polarised) on 4 vCPUs (AMD EPYC), summing to 19 s.", "r²SCAN relaxation (6 atoms, 128 k-points, 9 steps): 22 s on 4 vCPUs (AMD EPYC).", "r²SCAN single point with band energies, 2 runs (6 atoms, 120 k-points): 5 s (bands at 12 k-points) and 9 s (bands at 141 k-points) on 4 vCPUs (AMD EPYC).", "r²SCAN+SOC single point with band energies (6 atoms, 72 k-points, bands at 13 k-points): 7 s on 4 vCPUs (AMD EPYC).", "r²SCAN+SOC single point with band energies (6 atoms, 72 k-points, with a search for the band edges over many further k-points): 6 s on 16 vCPUs (AMD EPYC).", "Together these used 6.5 vCPU-minutes."]}}